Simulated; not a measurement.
{"material": "amorphous Zr₉₂Al₈ oxynitride with 41% N", "family": "amorphous high-κ oxides", "design": {"base": "Zr", "second": "Al", "second_percent": 8, "third": null, "third_percent": 0, "fourth": null, "fourth_percent": 0, "nitrogen": 41}, "nominal_atomic_percent": {"Al": 3.05, "N": 25.39, "O": 36.54, "Zr": 35.03}, "method": "One cell of this glass, which learned potentials quenched from the melt and DFT then relaxed. One cell's values scatter about the glass's. Springs kept the hot anions from pairing. So fast a quench leaves more disorder than a real glass has, and the composition may really crystallise or unmix. VASP then calculated the cells in r²SCAN+rVV10 at one k-point, without spin. A cell counts as relaxed if no force is over 0.15 eV/Å. A learned potential proposes how the ions follow a strain or a field, and directions in which it slides are pinned. That can leave one cell's modulus a fifth too high. The moduli are Voigt's averages, an upper bound. Neighbours are counted within 1.32 times the cation's usual distance to its three nearest anions, and their means are over the cations. The mean bond length averages each kind of bond's median. The formation energy is from the elements' crystals and molecules, whose runs had their own cutoff and k-meshes, with no correction. The electrons' responses are plain r²SCAN's. The spectrum is of independent electrons on a finer mesh, with the empty bands raised by HSE06's shift. Tauc's line is fitted where α is 30,000 to 200,000 per cm, and no gap is given where it ends well below the cells' lowest transitions. The index is at 633 nm, from ε∞ in a finite field, with that spectrum's dispersion.", "check_against_measurements": {"summary": "Against measurements on dense films and bulk glasses of oxides and oxynitrides, this method's mean error, and its root-mean-square error in a change, were: density 1% low and 5% (45 cases); Young's modulus 18% low and 21% (29 cases); index 1% high and 3% (34 cases); dielectric constant κ 3% low and 37% (76 cases); Tauc gap 13% low and 23% (31 cases, and 1 with no value). Over amorphous materials of all sorts, they were 1% high and 2% for 50 bond lengths, and 1% high and 13% for 53 coordination numbers. No formation energy or thermal conductivity was compared.", "properties": {"density": {"bar": "met", "least_change_taken_as_resolved": "12%"}, "Young's modulus": {"bar": "missed, with an error in a change of 21% (23% among films), against a bar of 11% and 64% for predicting no change", "least_change_taken_as_resolved": "26%"}, "refractive index": {"bar": "missed, with an error in a change of 4.1% among films, against a bar of 3.5% and 19% for predicting no change", "least_change_taken_as_resolved": "7%"}, "dielectric constant κ": {"bar": "missed, with an error in a change of 37% (45% among films), against a bar of 15% and 90% for predicting no change", "least_change_taken_as_resolved": "57%"}, "Tauc gap": {"bar": "missed, with an error in a change of 23%, against a bar of 9% and 39% for predicting no change", "least_change_taken_as_resolved": "26%"}, "mean bond length": {"bar": "missed, with an error in a change of 2.7% among films, against a bar of 2% and 22% for predicting no change", "least_change_taken_as_resolved": "4%"}, "mean coordination number": {"bar": "missed, with an error in a change of 13% (15% among films), against a bar of 10% and 69% for predicting no change", "least_change_taken_as_resolved": "17%"}}}, "known_limit": "In the comparison with measurements, five of nine films with much La or Zr had a calculated κ of 1.6 to 1.8 times the measured one, though two of LaLuO₃ had a third too little. So a rise in κ that comes from adding either may not be real.", "atoms_in_the_cell": {"Al": 3, "N": 25, "O": 37, "Zr": 35}, "density_g_per_cm3": 5.442, "youngs_modulus_gpa": 128.171, "mean_coordination": 5.816, "mean_bond_length_angstrom": 2.134, "formation_energy_ev_per_atom": -2.772, "bulk_modulus_gpa": 142.258, "shear_modulus_gpa": 47.477, "failures": [], "structure_from_the_learned_potential": {"cubic_cell_side_angstrom": 10.87, "positions_angstrom": {"Al": [[1.199, 8.76, 10.709], [0.297, 0.412, 8.534], [1.696, 5.552, 6.135]], "N": [[10.569, 10.321, 7.09], [7.923, 0.425, 2.157], [2.236, 2.938, 3.282], [8.166, 9.628, 10.426], [4.797, 10.553, 6.031], [1.903, 7.008, 1.827], [5.556, 9.986, 0.782], [1.144, 10.296, 9.714], [1.615, 5.961, 4.334], [8.973, 2.01, 6.609], [7.07, 5.166, 2.197], [1.456, 4.279, 1.208], [2.142, 0.925, 5.193], [7.541, 10.414, 4.823], [9.871, 7.79, 8.988], [10.414, 0.673, 4.239], [3.059, 0.842, 1.603], [5.316, 10.77, 3.161], [10.246, 3.467, 4.606], [7.134, 5.27, 5.021], [3.212, 5.791, 7.214], [6.759, 10.064, 8.08], [10.679, 1.277, 1.466], [8.586, 8.519, 6.563], [7.608, 2.081, 0.055]], "O": [[2.771, 9.253, 0.531], [9.595, 3.529, 9.885], [7.536, 7.682, 1.755], [0.782, 1.992, 7.967], [3.517, 4.175, 9.987], [4.255, 6.877, 10.187], [4.813, 7.673, 2.086], [8.793, 4.499, 7.66], [1.959, 2.182, 10.326], [6.861, 7.32, 10.196], [0.593, 8.572, 5.2], [10.696, 8.501, 1.005], [10.012, 6.167, 3.09], [1.857, 9.764, 3.241], [3.635, 8.342, 4.218], [9.114, 5.772, 10.711], [0.969, 4.779, 9.444], [4.23, 9.995, 9.093], [5.056, 2.68, 5.12], [5.333, 7.567, 7.201], [6.489, 2.031, 8.225], [7.477, 2.626, 4.121], [9.668, 3.66, 1.881], [6.313, 4.644, 10.534], [4.412, 5.131, 4.492], [1.731, 7.413, 9.579], [3.806, 2.279, 7.916], [5.78, 4.527, 7.695], [2.426, 8.764, 7.142], [9.275, 8.593, 3.493], [4.7, 1.72, 10.46], [1.68, 3.711, 6.325], [4.043, 5.208, 1.591], [9.497, 0.782, 9.161], [5.173, 2.764, 2.198], [0.297, 6.211, 7.053], [6.63, 7.925, 4.297]], "Zr": [[2.437, 5.887, 0.156], [3.847, 9.536, 2.233], [0.565, 4.561, 3.152], [2.945, 0.223, 10.46], [0.421, 8.275, 7.382], [8.452, 2.451, 8.49], [8.98, 0.486, 0.372], [2.714, 9.744, 5.344], [6.637, 8.969, 6.15], [8.961, 7.807, 0.092], [9.241, 1.875, 3.102], [5.319, 3.409, 9.313], [3.388, 6.498, 3.219], [8.005, 6.595, 3.524], [8.556, 3.82, 5.665], [6.107, 9.148, 9.913], [7.067, 9.495, 2.817], [5.952, 1.082, 1.229], [2.22, 3.413, 8.468], [5.095, 0.489, 7.852], [5.81, 6.403, 0.822], [9.546, 9.786, 5.171], [3.532, 7.432, 8.334], [8.087, 4.094, 0.589], [6.0, 4.071, 3.614], [1.426, 0.891, 2.986], [8.788, 9.648, 8.339], [3.257, 2.977, 1.315], [6.019, 0.875, 4.708], [0.439, 7.805, 3.156], [10.055, 5.598, 8.827], [3.062, 2.725, 5.11], [5.303, 5.724, 6.317], [0.075, 1.85, 5.9], [0.24, 2.997, 0.281]]}}, "structure_relaxed_by_dft": {"cubic_cell_side_angstrom": 10.876, "positions_angstrom": {"Al": [[1.191, 8.777, 10.707], [0.272, 0.417, 8.536], [1.694, 5.534, 6.133]], "N": [[10.543, 10.323, 7.097], [7.977, 0.377, 2.137], [2.242, 2.944, 3.29], [8.146, 9.633, 10.412], [4.793, 10.542, 5.997], [1.903, 7.011, 1.84], [5.554, 10.036, 0.755], [1.094, 10.339, 9.762], [1.619, 5.977, 4.339], [8.973, 2.017, 6.612], [7.071, 5.171, 2.209], [1.478, 4.275, 1.217], [2.164, 0.921, 5.195], [7.528, 10.431, 4.822], [9.863, 7.817, 8.966], [10.424, 0.689, 4.245], [3.006, 0.859, 1.601], [5.311, 10.739, 3.127], [10.25, 3.46, 4.611], [7.12, 5.274, 5.025], [3.202, 5.699, 7.258], [6.724, 10.041, 8.057], [10.703, 1.31, 1.493], [8.576, 8.513, 6.546], [7.704, 2.088, 0.13]], "O": [[2.764, 9.28, 0.506], [9.59, 3.562, 9.872], [7.548, 7.664, 1.745], [0.788, 1.988, 7.973], [3.512, 4.212, 9.998], [4.268, 6.912, 10.179], [4.823, 7.685, 2.068], [8.81, 4.505, 7.638], [1.966, 2.208, 10.32], [6.877, 7.322, 10.188], [0.55, 8.579, 5.177], [10.697, 8.529, 0.996], [10.027, 6.18, 3.132], [1.908, 9.768, 3.267], [3.66, 8.315, 4.226], [9.141, 5.791, 10.715], [0.955, 4.762, 9.482], [4.205, 10.077, 9.089], [5.082, 2.684, 5.188], [5.288, 7.539, 7.17], [6.488, 2.008, 8.317], [7.479, 2.622, 4.091], [9.711, 3.696, 1.887], [6.328, 4.634, 10.557], [4.386, 5.099, 4.507], [1.72, 7.411, 9.611], [3.817, 2.291, 7.966], [5.869, 4.525, 7.727], [2.399, 8.724, 7.132], [9.253, 8.62, 3.479], [4.694, 1.819, 10.581], [1.661, 3.699, 6.316], [4.071, 5.219, 1.595], [9.481, 0.791, 9.164], [5.175, 2.704, 2.274], [0.31, 6.201, 7.063], [6.641, 7.931, 4.281]], "Zr": [[2.436, 5.9, 0.166], [3.835, 9.513, 2.213], [0.579, 4.565, 3.153], [2.914, 0.253, 10.468], [0.38, 8.275, 7.318], [8.449, 2.465, 8.501], [9.081, 0.426, 0.383], [2.762, 9.743, 5.349], [6.62, 8.966, 6.125], [8.962, 7.816, 0.07], [9.255, 1.874, 3.083], [5.301, 3.438, 9.328], [3.408, 6.49, 3.237], [8.022, 6.592, 3.539], [8.549, 3.814, 5.659], [6.081, 9.146, 9.906], [7.084, 9.473, 2.799], [6.024, 1.102, 1.227], [2.218, 3.44, 8.46], [5.105, 0.496, 7.826], [5.833, 6.403, 0.818], [9.527, 9.822, 5.148], [3.506, 7.397, 8.329], [8.107, 4.106, 0.602], [5.999, 4.072, 3.614], [1.443, 0.887, 3.016], [8.771, 9.646, 8.32], [3.29, 2.966, 1.302], [5.991, 0.867, 4.666], [0.43, 7.815, 3.166], [10.05, 5.591, 8.82], [3.078, 2.737, 5.116], [5.317, 5.677, 6.334], [0.078, 1.866, 5.909], [0.244, 3.028, 0.262]]}}, "run_times": ["melt and quench on the learned potential PET-MAD-S 1.6 (with VASP's single points, to correct its pressure), 6 runs (97 to 100 atoms): 6,490 to 10,380 s each on 4 vCPUs (AMD EPYC).", "r²SCAN+rVV10 relaxation in VASP, 6 runs (97 to 100 atoms): 478 to 1,102 s each on 16 vCPUs (AMD EPYC, Intel Xeon).", "r²SCAN response to a field in VASP, 4 runs (97 to 100 atoms): 1,044 to 2,534 s each on 16 vCPUs (AMD EPYC, Intel Xeon).", "r²SCAN+rVV10 force constants in VASP, 4 runs (97 to 100 atoms): 469 to 1,077 s each on 16 vCPUs (AMD EPYC, Intel Xeon).", "r²SCAN+rVV10 elastic constants in VASP, 6 runs (97 to 100 atoms): 580 to 1,134 s each on 16 vCPUs (AMD EPYC, Intel Xeon).", "HSE06 levels in VASP, 4 runs (97 to 100 atoms): 178 to 297 s each on 16 vCPUs (AMD EPYC, Intel Xeon).", "r²SCAN optical spectrum in VASP, 4 runs (97 to 100 atoms): 522 to 1,133 s each on 16 vCPUs (AMD EPYC, Intel Xeon)."]}